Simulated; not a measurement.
{"formula": "C12H14O4Zn", "space_group": "Cc", "property": "spin–orbit splittings at the band edges", "method": {"name": "r²SCAN with spin–orbit coupling", "program": "dft", "known_error": "In our tests on 11 semiconductors with no atom heavier than tellurium, r²SCAN's split-off energies were typically 5% under the measured ones (in Carrier and Wei, arXiv:cond-mat/0403409), while its gaps are usually too narrow, and its spin splittings have had only one test against measurement (Sakano et al., arXiv:1205.3005)."}, "notes": ["The bands, and so the gap, were made self-consistent with spin–orbit coupling, with no atom moved.", "Coordinates of k are in the reciprocal axes of the conventional cell.", "The remaining notes are on the crystal's structure and ground state.", "The gap in r²SCAN+rVV10 is typically 20 to 30% too narrow, by our tests."], "structure": {"cell": {"a": 7.807, "b": 19.938, "c": 6.662, "beta": 90.83}, "sites": [["Zn", "4a", 0.0046, 0.0373, -0.0145], ["H", "4a", -0.0027, 0.4089, 0.3784], ["H", "4a", 0.0252, 0.2289, 0.2114], ["H", "4a", 0.0628, 0.4462, 0.8331], ["H", "4a", 0.0695, 0.2385, 0.8435], ["H", "4a", 0.1283, 0.3366, 0.3834], ["H", "4a", 0.1414, 0.1673, 0.571], ["H", "4a", 0.213, 0.0931, 0.691], ["H", "4a", 0.249, 0.3424, 0.8436], ["H", "4a", 0.2783, 0.298, 0.0713], ["H", "4a", 0.2919, 0.2074, 0.2574], ["H", "4a", 0.3181, 0.1934, 0.8749], ["H", "4a", 0.3287, 0.2713, 0.5789], ["H", "4a", 0.4635, 0.1611, 0.1594], ["H", "4a", 0.4578, 0.0265, 0.5512], ["C", "4a", 0.0286, 0.2827, 0.9278], ["C", "4a", 0.0369, 0.365, 0.2912], ["C", "4a", 0.1261, 0.3884, 0.0994], ["C", "4a", 0.1849, 0.3261, 0.9806], ["C", "4a", 0.2134, 0.0737, 0.2968], ["C", "4a", 0.2552, 0.1374, 0.6089], ["C", "4a", 0.2845, 0.429, 0.1544], ["C", "4a", 0.3436, 0.1147, 0.4139], ["C", "4a", 0.3813, 0.1783, 0.7367], ["C", "4a", 0.4028, 0.1767, 0.2985], ["C", "4a", 0.4393, 0.24, 0.6194], ["C", "4a", 0.4998, 0.071, 0.4696], ["O", "4a", 0.1379, 0.0998, 0.1464], ["O", "4a", 0.1834, 0.0145, 0.3551], ["O", "4a", 0.3121, 0.482, 0.0552], ["O", "4a", 0.3803, 0.4065, 0.2929]], "relaxed_in": "r²SCAN+rVV10", "starting_structure": "a measured one from the Crystallography Open Database"}, "values": {"r²SCAN_gap_without_the_coupling_eV": 5.14, "r²SCAN_gap_with_the_coupling_eV": 5.14, "valence_top_at": "near k = (0.22, 0.01, −0.31)", "conduction_bottom_at": "Γ", "valence_spin_splitting_meV": 0, "conduction_spin_splitting_meV": 0, "conduction_spin_splitting_coefficient_α_eV_Å": "under 0.05"}, "ground_state": {"method": "r²SCAN+rVV10", "program": "dft", "energy_above_hull_meV_per_atom": 95, "magnetic_order": "none"}, "notes_on_the_results": {"notes": ["Without the coupling, neither edge is a threefold level that lies clear of the other bands, so no split-off energy is given.", "Spins at the valence edge: the band's two branches lie within 1 meV of each other. The edge is a valley away from the k-points at which time reversal makes them meet, so it has no linear coefficient.", "Spins at the conduction edge: the band's two branches lie within 1 meV of each other. Near Γ they have no splitting that is linear in k, or one with a coefficient under 0.05 eV Å."]}, "run_times": {"this_property": ["r²SCAN single point, 2 runs (62 atoms): 15 s (24 k-points) and 29 s (72 k-points) on 16 vCPUs (AMD EPYC).", "r²SCAN single point with band energies, 3 runs (62 atoms, 24 k-points): from 18 s (bands at 15 k-points) to 35 s (bands at 64 k-points) on 16 vCPUs (AMD EPYC), summing to 71 s.", "r²SCAN+SOC single point with band energies (62 atoms, 24 k-points, with a search for the band edges over many further k-points): 1.9 min on 16 vCPUs (AMD EPYC).", "Together these used 62 vCPU-minutes."]}}